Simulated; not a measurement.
{"formula": "La4Ni3Zn", "space_group": "Pmm2", "property": "plasma frequency and Fermi velocity", "method": {"name": "r²SCAN", "program": "The DFT code and BoltzTraP2 26.3.1", "known_error": "In our tests on 28 metals, its plasma frequencies missed the measured ones by 13% in the median and were mostly too high, most of all in the magnets Fe and FeSn, at 1.7 and 2.6 times the measured."}, "notes": ["BoltzTraP2 interpolated the bands from 1265 irreducible k-points. The sums over the Fermi surface are at 300 K, without spin–orbit coupling. The plasma frequency is Drude's, unscreened. All electrons are taken to have one mean free path λ, which isn't calculated. Correlations that make electrons heavier are left out."], "structure": {"cell": {"a": 3.917, "b": 4.528, "c": 10.812}, "sites": [["La", "1a", 0, 0, 0], ["La", "1b", 0, 0.5, 0.291], ["La", "1c", 0.5, 0, 0.5055], ["La", "1d", 0.5, 0.5, 0.7614], ["Ni", "1a", 0, 0, 0.6974], ["Ni", "1b", 0, 0.5, 0.5656], ["Ni", "1c", 0.5, 0, 0.1999], ["Zn", "1d", 0.5, 0.5, 0.0764]], "relaxed_in": "r²SCAN", "starting_structure": "a calculated one from the Alexandria database"}, "values": {"plasma_frequency_eV": 3.21, "rms_fermi_velocity_1e5_m_per_s": 3.29, "resistivity_times_mean_free_path_1e-16_ohm_m2": 17.1, "lowest_plasma_frequency_eV": 2.4, "highest_plasma_frequency_eV": 3.75, "resistivity_times_mean_free_path_along_best_axis_1e-16_ohm_m2": 12.7, "resistivity_times_mean_free_path_along_worst_axis_1e-16_ohm_m2": 26.3}, "ground_state": {"method": "r²SCAN", "program": "dft", "energy_above_hull_meV_per_atom": 21, "magnetic_order": "none"}, "notes_on_the_results": {"notes": ["The plasma frequency is 3.75 eV along b, 3.33 along a and 2.40 along c, with a root mean square of 3.21. On their own k-mesh, these sums have 0.88 states per eV and atom at the Fermi level.", "The resistivity times λ is 12.7 × 10⁻¹⁶ Ω m² along b, 17.0 along a and 26.3 along c, with a harmonic mean of 17.1."]}, "run_times": {"this_property": ["r²SCAN single point with band energies (8 atoms, 240 k-points, bands at 80 k-points): 73 s on 4 vCPUs (AMD EPYC).", "r²SCAN single point with band energies, 6 runs (8 atoms, 240 k-points): from 18 s (bands at 195 k-points) to 63 s (bands at 1,265 k-points) on 16 vCPUs (AMD EPYC), summing to 3.8 min.", "BoltzTraP2, band interpolation and Boltzmann transport, 4 runs (8 atoms, 7 bands): from 3 s (80 irreducible k-points) to 11 s (1,265 irreducible k-points) on 4 vCPUs (AMD EPYC), summing to 23 s.", "Together these used 67 vCPU-minutes."]}}